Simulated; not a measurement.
{"formula": "TcI2F2", "space_group": "Immm", "property": "orbital make-up of the electronic states", "method": {"name": "r²SCAN+rVV10, with Löwdin's projections of the states", "program": "our DFT code", "known_error": "In our tests on 61 crystals, our DFT code and VASP agreed within 0.05 eV on a centre and 1 point on a share nine times in ten, but another choice of orbitals often changes a share by 10 to 60% of itself, and typically moves a centre by 0.1 eV, or by 0.3 for an early metal's d and 0.7 for a metal's p."}, "notes": ["Our DFT code projects the states on free atoms' orbitals, made orthogonal by Löwdin's method, and our own script averages over energy, so counts and shares are approximate.", "A shell's centre is the mean energy of the middle 80% of its filled states, over all its element's atoms, and its marks are the means around their 10% and 90% points. Its count includes its share of the bonds, so a formally empty shell has one too.", "What a shell has below the lowest energy that is counted, as in the 2s bands of N, O and F, is left out, so its count can be short.", "Energies are from the valence-band top, and states are counted down to −12 eV. A shell may have gaps between its marks, so its centre is a mean and needn't be a level. Weight in a distant band can pull a mark far out, and the centre too.", "The shares of the highest filled and the lowest empty state are means over any states that are degenerate with them. Those within 0.3 eV can differ, since a flatter band nearby can outweigh that state.", "The rest of the states lies in shells that aren't named, such as most elements' outer s, or in no orbital, as between the atoms. Most metals' empty p shells aren't projected on, so their neighbours' counts and shares take in part of that weight.", "These states are calculated without spin–orbit coupling, which would split I 5p.", "The remaining notes are on the crystal's structure and ground state.", "Without a U, the gap in r²SCAN+rVV10 of a compound with moments on an open d shell can be several times too narrow.", "r²SCAN+rVV10 can choose the wrong magnetic order, or give one to a crystal that really has none."], "values": {"filled_shells": {"Tc 4d": {"electrons_per_atom": 5.3, "centre_eV": -3.23, "lower_mark_eV": -5.7, "upper_mark_eV": -0.6}, "I 5p": {"electrons_per_atom": 4.9, "centre_eV": -2.68, "lower_mark_eV": -5.0, "upper_mark_eV": -0.9}, "F 2p": {"electrons_per_atom": 5.6, "centre_eV": -4.22, "lower_mark_eV": -5.9, "upper_mark_eV": -2.0}}, "shares_within_0.3_eV_of_the_valence_band_top_percent": {"I 5p": 52, "Tc 4d": 35, "F 2p": 12, "the rest": 1}, "shares_within_0.3_eV_of_the_conduction_band_bottom_percent": {"Tc 4d": 61, "I 5p": 36, "the rest": 3}, "shares_of_the_highest_filled_state_percent": {"I 5p": 48, "Tc 4d": 38, "F 2p": 13}, "shares_of_the_lowest_empty_state_percent": {"Tc 4d": 54, "I 5p": 40, "the rest": 6}}, "structure": {"cell": {"a": 7.222, "b": 7.898, "c": 8.112}, "sites": [["Tc", "4e", 0.2101, 0, 0], ["I", "4i", 0, 0, 0.2694], ["I", "4j", 0.5, 0, 0.2208], ["F", "8n", 0.2132, 0.2436, 0]], "relaxed_in": "r²SCAN+rVV10", "starting_structure": "a calculated one from the Alexandria database"}, "ground_state": {"method": "r²SCAN+rVV10", "program": "our DFT code", "energy_above_hull_meV_per_atom": 55, "magnetic_order": "antiferromagnetic"}, "run_times": {"this_property": ["Our DFT code, r²SCAN+rVV10 single point with density of states (20 atoms, 75 k-points, 405-point k-mesh for the density of states, spin-polarised): 2.2 min on 16 vCPUs (Intel Xeon)."]}}